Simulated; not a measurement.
{"molecule": "TaF2Cl2", "what": "How dichlorodifluorotantalum ionises, takes up an electron and breaks into ions, in the gas", "formula": "Cl2F2Ta", "about": "Each species is calculated as one molecule in vacuum, in its lowest form found. Molecules are chosen to fill series, and some have never been made.", "series": ["The ions of MF2Cl2, in the gas", "The ions of TaCl2X2, in the gas", "The ions of TaFₙCl2, in the gas", "The ions of TaF₄₋ₙClₙ, in the gas", "The ions of TaF2Clₙ, in the gas", "Ions by the loss of F from MF2Cl2, in the gas", "Ions by the loss of X from TaCl2X2, in the gas", "Ions by the loss of F from TaFₙCl2, in the gas", "Ions by the loss of F from TaF₄₋ₙClₙ, in the gas", "Ions by the loss of F from TaF2Clₙ, in the gas", "Ions by the loss of Cl from MF2Cl2, in the gas", "Ions by the loss of Cl from TaCl2X2, in the gas", "Ions by the loss of Cl from TaFₙCl2, in the gas", "Ions by the loss of Cl from TaF₄₋ₙClₙ, in the gas", "Ions by the loss of Cl from TaF2Clₙ, in the gas"], "method": {"program": "PySCF 2.15.1, with density fitting. Our own code converges most of its orbitals, by direct minimisation, moves the atoms, and does some of its sums in a faster order.", "structures": "Relaxed in ωB97X-D3(BJ) and def2-TZVP (def2-SVP on C and H past 12 atoms), with core potentials beyond Kr, and with diffuse s and p functions for an anion. Differences of its forces gave the harmonic vibrations. Hirshfeld's charges and spins rest on spherical, spin-restricted Hartree–Fock atoms in their ground configurations, with fractional fillings.", "search": "A neutral's shapes, conformers and spins were searched with the learned potential OrbMol-v2, and then with DFT. Each ion was relaxed in its likely spins, first in def2-SVP, from the neutral's structure, from forms that the potential proposed and, with up to 8 atoms, from stretched and bent ones. It's the lowest form that any start reached, even if its bonds changed. Other isomers weren't searched for, and may lie lower.", "energies": "Differences of single points on those structures, with all electrons and scalar relativity (X2C), in x2c-TZVPPall with diffuse s, p and d functions (on H, x2c-TZVPall with a diffuse s). Each electronic state is the lowest found in ωB97X-D3(BJ), and the other methods start from it. Open shells are unrestricted, and so is a singlet where that was found to lower it. The main method is ωB97M-V, whose VV10 term is added after convergence, and B2GP-PLYP is a double hybrid. Each species has the spin that is lowest in ωB97M-V, unless all three other functionals put another lower. PBE0, and r²SCAN more so, tend to spread a hole or an extra electron too widely, which makes such ions too stable. An anion counts only if it holds its electron, in ωB97M-V and at its own structure, since the energy of one that doesn't depends on the basis.", "CCSD(T)": "On BHandHLYP's determinant of the same state, in x2c-QZVPPall with diffuse s to f functions (on H, x2c-TZVPPall with diffuse s and p). The empty orbitals are cut to the natural ones with fillings over about 10⁻⁴, and MP2 adds the rest. The valence is correlated, with the outer core of groups 1 to 12 and the filled d shell of groups 13 and 14. It isn't extrapolated to a complete basis.", "shared_terms": "Every method's value includes the same spin–orbit shift, from two-component X2C with Boettger's screening, in a split-valence basis, with 30% exact and 70% non-collinear Slater exchange, whose spin part is scaled where a transition metal's spin would otherwise change. In tests that scaling itself lowered a state by up to 0.14 eV (2% of an ionisation energy), and which states had it isn't recorded. The shift can also miss much of a degenerate level's lowering, which matters most in small radicals of heavy metals. Adiabatic values and thresholds are for 0 K, with the same unscaled zero-point energies. Vertical ones have none. An affinity is positive where the anion lies below the neutral.", "neutrals_whose_search_was_refined_in_PBE0-D3(BJ)_in_dft": ["TaF2Cl2"]}, "checks_against_measurements": ["On 24 measured vertical ionisation energies of transition metals' compounds (d⁰ and d¹⁰ halides and oxides, metallocenes and two carbonyls), ωB97M-V is off by a mean of 0.22 eV (2.3%), which passes the limit of 5% that was set beforehand, as do its trends. It had no case like this one, so this counts as unchecked.", "On 23 measured adiabatic ionisation energies of transition metals' compounds (small oxides, carbonyls, Cp compounds and three monofluorides), ωB97M-V is off by a mean of 0.22 eV (2.9%), which passes the limit of 5% that was set beforehand, as do its trends. It had no case like this one, so this counts as unchecked.", "On 36 measured adiabatic electron affinities of transition metals' compounds (mostly oxides and carbonyls, with only two halides), ωB97M-V is off by a mean of 0.20 eV (9.8%), which passes the limit of 12% that was set beforehand, as do its trends. It had no case like this one, so this counts as unchecked.", "On 14 measured vertical detachment energies (two thirds of them of metal halides' closed-shell anions), ωB97M-V is off by a mean of 0.13 eV (2.7%), but that is too few to judge. It gave no value for 1 more. Its mean signed error is -2.0%, and its largest is 0.22 eV. Its differences between related molecules are 17% off, and 5 of the 5 that are clearly not zero have the right sign. The other methods' mean errors are PBE0-D3(BJ) 11.1% on 14, r²SCAN-D4 15.0% on 14, B2GP-PLYP-D3(BJ) 5.4% on 14, CCSD(T) 1.2% on 14.", "On 16 measured thresholds of dissociative ionisation (of halomethanes, three hydrides and three carbonyls), ωB97M-V is off by a mean of 0.25 eV (2.1%), which passes the limit of 3% that was set beforehand, as do its trends. It had no case like this one, so this counts as unchecked.", "Vertical affinities and the other thresholds have no check of their own."], "check_of_the_search": "120 of these molecules, of up to 25 atoms, were drawn at random and calculated again from other starts, with twice the search. Of 63 main-group ones, 59 kept their ionisation energies and adiabatic affinity within 0.05 eV (about 0.5% of an ionisation energy), and in 1 a value changed by over 0.2 eV or only one search found the ion. Of 57 with a transition metal, 54 kept their ionisation energies and adiabatic affinity within 0.05 eV (about 0.5% of an ionisation energy), and in none a value changed by over 0.2 eV or only one search found the ion.", "check_in_a_second_code": "Psi4 1.11 repeated ωB97M-V's single points for 56 small molecules drawn at random, from its own first guess and with no search for the electronic state. Of 99 adiabatic ionisation energies and affinities, 88 agree within 0.02 eV (about 0.2% of an ionisation energy, or 1% of an affinity), and 9 differ by over 0.1 eV. In 8 of those Psi4's total energies are the higher, as they would be if it stopped in a higher state. The median difference is 0.3 meV. ", "doubts": ["Some of these results are doubtful; see the notes after them."], "ionisation": {"vertical_ionisation_energy": {"eV": {"ωB97M-V": 8.34, "PBE0-D3(BJ)": 8.25, "r²SCAN-D4": 8.12, "B2GP-PLYP-D3(BJ)": 8.13, "CCSD(T)": 8.18}, "agreement": "They agree on its sign, and span 0.22 eV (3% of ωB97M-V's).", "of_which_eV": {"spin–orbit": 0.03}}, "adiabatic_ionisation_energy": {"eV": {"ωB97M-V": 7.45, "PBE0-D3(BJ)": 7.35, "r²SCAN-D4": 7.26, "B2GP-PLYP-D3(BJ)": 7.3, "CCSD(T)": 7.37}, "agreement": "They agree on its sign, and span 0.19 eV (3% of ωB97M-V's).", "of_which_eV": {"zero-point": 0.03, "spin–orbit": -0.01}}, "the_ion's_relaxation_from_the_neutral's_structure_in_ωB97M-V_eV": -0.88, "the_orbital_that_is_emptied_in_ωB97M-V": {"percent_on": {"Ta 5d": 64, "Cl 3p": 15, "Ta 6s": 10, "F 2p": 6, "beyond the free atoms' filled and partly filled shells": 6}, "rms_radius_Å": 1.6, "without_that_electron_it_is_a": "singlet"}}, "attachment": {"vertical_electron_affinity": {"eV": {"ωB97M-V": 1.01, "PBE0-D3(BJ)": 0.9, "r²SCAN-D4": 0.79, "B2GP-PLYP-D3(BJ)": 0.9, "CCSD(T)": 1.03}, "agreement": "They agree on its sign, and span 0.24 eV (24% of ωB97M-V's).", "of_which_eV": {"spin–orbit": 0.09}}, "adiabatic_electron_affinity": {"eV": {"ωB97M-V": 2.02, "PBE0-D3(BJ)": 1.8, "r²SCAN-D4": 1.8, "B2GP-PLYP-D3(BJ)": 1.96, "CCSD(T)": 2.1}, "agreement": "They agree on its sign, and span 0.30 eV (15% of ωB97M-V's).", "of_which_eV": {"zero-point": 0.02, "spin–orbit": 0.03}}, "anion's_vertical_detachment_energy": {"eV": {"ωB97M-V": 2.85, "PBE0-D3(BJ)": 2.64, "r²SCAN-D4": 2.56, "B2GP-PLYP-D3(BJ)": 2.73, "CCSD(T)": 2.84}, "agreement": "They agree on its sign, and span 0.29 eV (10% of ωB97M-V's).", "of_which_eV": {"spin–orbit": 0.08}}, "the_ion's_relaxation_from_the_neutral's_structure_in_ωB97M-V_eV": -1.04, "the_extra_electron's_orbital_in_the_relaxed_anion_in_ωB97M-V": {"percent_on": {"Ta 5d": 68, "Ta 6s": 31}, "rms_radius_Å": 1.6, "note": "One of the two states is a broken-symmetry singlet, which can make this orbital too local.", "without_that_electron_it_is_a": "doublet"}}, "breaking": {"a_threshold_is": "The least energy that an electron has to bring, for two parts at rest in their lowest forms. An ion can appear later than that, since no barrier or rate of breaking is calculated, and attachment happens only at the molecule's resonances, which aren't calculated either. A negative threshold means that the step gives out energy. To break a bond into neutrals or an ion pair, an electron usually has to excite the molecule first, which can take several eV more than the energy given. Only the breaks that are listed were calculated, and another, such as one within a ligand or the loss of H2 or HX, may need less.", "breaks": [{"parts": [{"species": "TaFCl2", "name": "dichlorofluorotantalum", "spins": {"TaFCl2": "singlet", "TaFCl2⁺": "doublet", "TaFCl2⁻": "doublet"}, "in_ωB97M-V_eV": {"adiabatic ionisation energy": 7.87, "adiabatic electron affinity": 1.13}}, {"species": "F", "name": "fluorine atom", "spins": {"F": "doublet", "F⁺": "triplet", "F⁻": "singlet"}, "in_ωB97M-V_eV": {"adiabatic ionisation energy": 17.43, "adiabatic electron affinity": 3.34}}], "thresholds": [{"bond dissociation energy at 0 K": "TaF2Cl2 → TaFCl2 + F", "eV": {"ωB97M-V": 5.77, "PBE0-D3(BJ)": 5.8, "r²SCAN-D4": 5.97, "B2GP-PLYP-D3(BJ)": 5.85, "CCSD(T)": 5.78}, "agreement": "They agree on its sign, and span 0.20 eV (3% of ωB97M-V's).", "of_which_eV": {"zero-point": -0.06, "spin–orbit": -0.1}}, {"dissociative ionisation": "e⁻ + TaF2Cl2 → TaFCl2⁺ + F + 2 e⁻", "eV": {"ωB97M-V": 13.64, "PBE0-D3(BJ)": 13.49, "r²SCAN-D4": 13.62, "B2GP-PLYP-D3(BJ)": 13.54, "CCSD(T)": 13.56}, "agreement": "They agree on its sign, and span 0.15 eV (1% of ωB97M-V's).", "of_which_eV": {"zero-point": -0.05, "spin–orbit": 0.02}, "dissociation_energy_of_TaF2Cl2⁺_into_these_in_ωB97M-V_eV": 6.19}, {"dissociative ionisation": "e⁻ + TaF2Cl2 → TaFCl2 + F⁺ + 2 e⁻", "eV": {"ωB97M-V": 23.2, "PBE0-D3(BJ)": 23.23, "r²SCAN-D4": 23.49, "B2GP-PLYP-D3(BJ)": 23.22, "CCSD(T)": 23.1}, "agreement": "They agree on its sign, and span 0.39 eV (2% of ωB97M-V's).", "of_which_eV": {"zero-point": -0.06, "spin–orbit": -0.1}, "dissociation_energy_of_TaF2Cl2⁺_into_these_in_ωB97M-V_eV": 15.75}, {"dissociative attachment": "e⁻ + TaF2Cl2 → TaFCl2⁻ + F", "eV": {"ωB97M-V": 4.64, "PBE0-D3(BJ)": 4.66, "r²SCAN-D4": 4.91, "B2GP-PLYP-D3(BJ)": 4.64, "CCSD(T)": 4.52}, "agreement": "They agree on its sign, and span 0.39 eV (8% of ωB97M-V's).", "of_which_eV": {"zero-point": -0.08, "spin–orbit": -0.03}, "dissociation_energy_of_TaF2Cl2⁻_into_these_in_ωB97M-V_eV": 6.66}, {"dissociative attachment": "e⁻ + TaF2Cl2 → TaFCl2 + F⁻", "eV": {"ωB97M-V": 2.44, "PBE0-D3(BJ)": 2.58, "r²SCAN-D4": 2.68, "B2GP-PLYP-D3(BJ)": 2.49, "CCSD(T)": 2.43}, "agreement": "They agree on its sign, and span 0.25 eV (10% of ωB97M-V's).", "of_which_eV": {"zero-point": -0.06, "spin–orbit": -0.1}, "dissociation_energy_of_TaF2Cl2⁻_into_these_in_ωB97M-V_eV": 4.46}, {"ion pair": "e⁻ + TaF2Cl2 → TaFCl2⁺ + F⁻ + e⁻", "eV": {"ωB97M-V": 10.31, "PBE0-D3(BJ)": 10.27, "r²SCAN-D4": 10.34, "B2GP-PLYP-D3(BJ)": 10.19, "CCSD(T)": 10.22}, "agreement": "They agree on its sign, and span 0.15 eV (1% of ωB97M-V's).", "of_which_eV": {"zero-point": -0.05, "spin–orbit": 0.02}}]}, {"parts": [{"species": "TaF2Cl", "name": "chlorodifluorotantalum", "spins": {"TaF2Cl": "singlet"}, "notes": ["Its ions weren't calculated here."]}, {"species": "Cl", "name": "chlorine atom", "spins": {"Cl": "doublet", "Cl⁺": "triplet", "Cl⁻": "singlet"}, "in_ωB97M-V_eV": {"adiabatic ionisation energy": 12.99, "adiabatic electron affinity": 3.59}}], "thresholds": [{"bond dissociation energy at 0 K": "TaF2Cl2 → TaF2Cl + Cl", "eV": {"ωB97M-V": 4.17, "PBE0-D3(BJ)": 4.32, "r²SCAN-D4": 4.42, "B2GP-PLYP-D3(BJ)": 4.23, "CCSD(T)": 4.1}, "agreement": "They agree on its sign, and span 0.32 eV (8% of ωB97M-V's).", "of_which_eV": {"zero-point": -0.04, "spin–orbit": -0.11}}, {"dissociative ionisation": "e⁻ + TaF2Cl2 → TaF2Cl + Cl⁺ + 2 e⁻", "eV": {"ωB97M-V": 17.16, "PBE0-D3(BJ)": 17.29, "r²SCAN-D4": 17.44, "B2GP-PLYP-D3(BJ)": 17.12, "CCSD(T)": 17.0}, "agreement": "They agree on its sign, and span 0.44 eV (3% of ωB97M-V's).", "of_which_eV": {"zero-point": -0.04, "spin–orbit": -0.09}, "dissociation_energy_of_TaF2Cl2⁺_into_these_in_ωB97M-V_eV": 9.71}, {"dissociative attachment": "e⁻ + TaF2Cl2 → TaF2Cl + Cl⁻", "eV": {"ωB97M-V": 0.59, "PBE0-D3(BJ)": 0.8, "r²SCAN-D4": 0.85, "B2GP-PLYP-D3(BJ)": 0.72, "CCSD(T)": 0.57}, "agreement": "They agree on its sign, and span 0.28 eV (47% of ωB97M-V's).", "of_which_eV": {"zero-point": -0.04, "spin–orbit": -0.07}, "dissociation_energy_of_TaF2Cl2⁻_into_these_in_ωB97M-V_eV": 2.61}]}], "notes": ["Some or all of the channels that give an ion of TaF2Cl are missing here, and they may need much less than those given."]}, "structures": [{"species": "TaF2Cl2", "spin": "doublet", "⟨S²⟩_in_ωB97M-V": 0.75, "in_ωB97X-D3(BJ)": {"parts": [{"part": "Ta", "count": 1, "Hirshfeld_charge_e": 0.72, "Hirshfeld_spin": 0.82}, {"part": "F", "count": 2, "distances_Å": {"Ta–F": 1.866}, "Hirshfeld_charge_e": -0.21, "Hirshfeld_spin": 0.03}, {"part": "Cl", "count": 2, "distances_Å": {"Ta–Cl": 2.284}, "Hirshfeld_charge_e": -0.15, "Hirshfeld_spin": 0.06}], "angles_degrees": {"Cl–Ta–Cl": [127], "Cl–Ta–F": [100], "F–Ta–F": [135]}, "zero_point_energy_eV": 0.178, "harmonic_wavenumbers_cm⁻¹": "76 127 152 161 179 402 411 674 686", "atoms_Å": "Ta 0.000 0.000 0.000; F 0.384 -1.761 0.482; F -0.046 0.945 -1.609; Cl 1.726 1.078 1.037; Cl -2.208 0.093 0.578"}}, {"species": "TaF2Cl2⁺", "spin": "singlet", "starts_relaxed": {"by the learned potential": 26, "by DFT": 9}, "in_ωB97X-D3(BJ)": {"parts": [{"part": "Ta", "count": 1, "Hirshfeld_charge_e": 1.05}, {"part": "F", "count": 2, "distances_Å": {"Ta–F": 1.809}, "Hirshfeld_charge_e": -0.11}, {"part": "Cl", "count": 2, "distances_Å": {"Ta–Cl": 2.199}, "Hirshfeld_charge_e": 0.08}], "angles_degrees": {"Cl–Ta–Cl": [109], "Cl–Ta–F": [109, 110], "F–Ta–F": [110]}, "zero_point_energy_eV": 0.207, "harmonic_wavenumbers_cm⁻¹": "127 141 172 176 192 486 493 777 782", "atoms_Å": "Ta 0.000 0.000 0.000; F 0.736 -0.319 -1.621; F 0.259 -1.423 1.086; Cl 0.939 1.779 0.889; Cl -2.159 0.353 -0.229"}}, {"species": "TaF2Cl2⁻", "spin": "singlet", "⟨S²⟩_in_ωB97M-V": 0.1, "spins_relaxed": ["singlet", "triplet"], "electronic_energies_of_other_low_spins_over_this_one_eV": {"triplet": {"ωB97M-V": 0.28, "PBE0-D3(BJ)": 0.14, "r²SCAN-D4": 0.22, "B2GP-PLYP-D3(BJ)": 0.29}}, "starts_relaxed": {"by the learned potential": 44, "by DFT": 20}, "in_ωB97X-D3(BJ)": {"parts": [{"part": "Ta", "count": 1, "Hirshfeld_charge_e": 0.21, "Hirshfeld_spin": 0.0}, {"part": "F", "count": 2, "distances_Å": {"Ta–F": 1.905}, "Hirshfeld_charge_e": -0.29, "Hirshfeld_spin": 0.0}, {"part": "Cl", "count": 2, "distances_Å": {"Ta–Cl": 2.37}, "Hirshfeld_charge_e": -0.32, "Hirshfeld_spin": 0.0}], "angles_degrees": {"Cl–Ta–Cl": [180], "Cl–Ta–F": [90], "F–Ta–F": [180]}, "zero_point_energy_eV": 0.157, "harmonic_wavenumbers_cm⁻¹": "35 116 125 179 218 308 330 598 622", "atoms_Å": "Ta 0.000 0.000 0.000; F 0.279 -1.587 1.017; F -0.281 1.590 -1.011; Cl 2.193 0.726 0.529; Cl -2.198 -0.717 -0.520"}}], "notes_on_the_results": {"doubts": ["The triplet of TaFCl2 lies too close to its singlet to be sure of its spin.", "In ωB97M-V, TaFCl2 is a mixture of spins (⟨S²⟩ is 0.29, against 0.00 for a pure singlet), and no energy is corrected for that.", "In the reference determinant of B2GP-PLYP-D3(BJ), TaF2Cl2⁻ at the neutral's structure is a mixture of spins (⟨S²⟩ is 0.27, against 0.00 for a pure singlet), which makes B2GP-PLYP-D3(BJ) less sure."]}, "run_times": ["ωB97X-D3(BJ) relaxations of a neutral species, with its vibrations, and its single points in four functionals and with spin–orbit coupling, and its ions at that structure, its Hartree–Fock orbitals and its dipole in small fields, in PySCF (5 atoms): 802 s on 8 vCPUs (AMD EPYC).", "CCSD(T) in a quadruple-zeta basis, in PySCF, 13 runs (4 to 5 atoms): 184 to 1,278 s each on 16 vCPUs (AMD EPYC, Intel Xeon).", "search over the ions' shapes, conformers and spins, with the learned potential OrbMol-v2, 2 runs (4 to 5 atoms): 18 to 20 s each on 4 vCPUs (AMD EPYC).", "ωB97X-D3(BJ) relaxations of a cation, with its vibrations, and its single points in four functionals and with spin–orbit coupling, in PySCF (5 atoms): 272 s on 8 vCPUs (AMD EPYC).", "ωB97X-D3(BJ) relaxations of an anion, with its vibrations, and its single points in four functionals and with spin–orbit coupling, in PySCF (5 atoms): 1,594 s on 8 vCPUs (AMD EPYC).", "search over shapes, conformers and spins, with the learned potential OrbMol-v2, 2 runs (4 atoms): 12 to 14 s each on 4 vCPUs (AMD EPYC).", "ωB97X-D3(BJ) relaxations of a neutral species, with its vibrations, and its single points in four functionals and with spin–orbit coupling, and its ions at that structure, its Hartree–Fock orbitals and its dipole in small fields, in PySCF, 3 runs (1 to 4 atoms): 14 to 894 s each on 4 vCPUs (AMD EPYC).", "ωB97X-D3(BJ) relaxations of a cation, with its vibrations, and its single points in four functionals and with spin–orbit coupling, in PySCF, 3 runs (1 to 4 atoms): 10 to 520 s each on 4 vCPUs (AMD EPYC).", "ωB97X-D3(BJ) relaxations of an anion, with its vibrations, and its single points in four functionals and with spin–orbit coupling, in PySCF, 3 runs (1 to 4 atoms): 13 to 1,449 s each on 4 vCPUs (AMD EPYC).", "CCSD(T) in a quadruple-zeta basis, in PySCF, 6 runs (1 atoms): 6 to 10 s each on 4 vCPUs (AMD EPYC).", "ωB97X-D3(BJ) relaxations of a neutral species, with its vibrations, and its single points in four functionals and with spin–orbit coupling, in PySCF (4 atoms): 571 s on 4 vCPUs (AMD EPYC).", "a repeat of two charges' ωB97M-V single points, for the orbital between them, in PySCF, 2 runs (5 atoms): 40 to 56 s each on 8 vCPUs (AMD EPYC)."]}